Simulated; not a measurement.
{"formula": "Ti3ZnO", "space_group": "Cmcm", "property": "orbital make-up of the electronic states", "method": {"name": "r²SCAN, with Löwdin's projections of the states", "program": "our DFT code", "known_error": "In our tests on 61 crystals, our DFT code and VASP agreed within 0.05 eV on a centre and 1 point on a share nine times in ten, but another choice of orbitals often changes a share by 10 to 60% of itself, and typically moves a centre by 0.1 eV, or by 0.3 for an early metal's d and 0.7 for a metal's p."}, "notes": ["Our DFT code projects the states on free atoms' orbitals, made orthogonal by Löwdin's method, and our own script averages over energy, so counts and shares are approximate.", "A shell's centre is the mean energy of the middle 80% of its filled states, over all its element's atoms, and its marks are the means around their 10% and 90% points. Its count includes its share of the bonds, so a formally empty shell has one too.", "What a shell has below the lowest energy that is counted, as in the 2s bands of N, O and F, is left out, so its count can be short.", "In our tests against measurement (in arXiv:1505.05245 and arXiv:2007.11150), r²SCAN put the d states of Zn and Cd 1.6 to 3.2 eV too high.", "Energies are from the Fermi level, and states are counted down to −12 eV, or −17 for Zn 3d. A shell may have gaps between its marks, so its centre is a mean and needn't be a level. Weight in a distant band can pull a mark far out, and the centre too.", "Densities of states are of both spins, and are converged to about 5%, except beside narrow peaks and in dips. Those at the Fermi level are averaged over about 0.1 eV, so beside a steep edge they take in its tail.", "The rest of the states lies in shells that aren't named, such as most elements' outer s, or in no orbital, as between the atoms. Most metals' empty p shells aren't projected on, so their neighbours' counts and shares take in part of that weight."], "values": {"filled_shells": {"Ti 3d": {"electrons_per_atom": 3.0, "centre_eV": -1.66, "lower_mark_eV": -6.3, "upper_mark_eV": -0.3}, "Zn 3d": {"electrons_per_atom": 9.9, "centre_eV": -7.25, "lower_mark_eV": -7.5, "upper_mark_eV": -7.1}, "O 2p": {"electrons_per_atom": 4.9, "centre_eV": -7.73, "lower_mark_eV": -8.3, "upper_mark_eV": -6.6}}, "states_at_the_fermi_level_per_eV_per_atom": 0.62, "mean_states_per_eV_per_atom_in_ranges_from_the_fermi_level": {"−1.5 to 0 eV": 0.79, "−0.3 to 0 eV": 0.72, "0 to 0.3 eV": 0.58, "0 to 1.5 eV": 0.77}, "shares_at_the_fermi_level_percent": {"Ti 3d": 90, "Zn 3d": 1, "O 2p": 1, "the rest": 8}, "states_at_the_fermi_level_per_eV_per_atom_of_its_element": {"Ti 3d": 0.92, "Zn 3d": 0.03, "O 2p": 0.03}}, "structure": {"cell": {"a": 3.078, "b": 10.456, "c": 8.321}, "sites": [["Ti", "4c", 0, 0.0411, 0.25], ["Ti", "8f", 0, 0.3711, 0.0384], ["Zn", "4c", 0, 0.7488, 0.25], ["O", "4a", 0, 0, 0]], "relaxed_in": "r²SCAN", "starting_structure": "a calculated one from the Open Quantum Materials Database"}, "ground_state": {"method": "r²SCAN", "program": "our DFT code", "energy_above_hull_meV_per_atom": 0, "magnetic_order": "none"}, "notes_on_the_results": {"notes": ["Within 1.5 eV of the Fermi level the density of states, per eV and atom and averaged over about 0.1 eV, is highest (1.15) at −1.25 eV. It stays above half of that from −1.88 to −0.93 eV. Within 1.5 eV of the Fermi level it is lowest (0.55) at −0.85 eV."]}, "run_times": {"this_property": ["Our DFT code, r²SCAN single point with density of states (10 atoms, 720 k-points, 3,872-point k-mesh for the density of states): 30 s on 16 vCPUs (AMD EPYC)."]}}